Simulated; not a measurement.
{"formula": "Na2LiHgCl5", "space_group": "Cmc2_1", "property": "Bader charges", "method": {"name": "r²SCAN+rVV10, with Bader's analysis of the density", "program": "our DFT code", "known_error": "In our tests on over 100 crystals, our DFT code's and VASP's mean charges of an element differed by 0.01 e in the median, and by about 0.3 e at most, in perchlorates, where our DFT code's match a calculation with all the electrons."}, "notes": ["Sites are numbered by element in the order of the structure's list, and are given only where an element's atoms differ by 0.05 e or more.", "A Bader charge is not an oxidation state: in a salt it's usually smaller, and in an alloy it also counts how the atoms share the space.", "Our own script averages the atoms' charges, and gives any maximum of the density on a bond between two like atoms of a non-metal or metalloid to those atoms.", "The values leave out spin–orbit coupling.", "The remaining notes are on the crystal's structure and ground state.", "The gap of a halide in r²SCAN+rVV10 is typically 25 to 35% too narrow, by our tests."], "caution": "The crystal's structure or ground state is in some doubt; see the notes after the results.", "values": {"mean_charges_e": {"Na": 0.9, "Li": 0.9, "Hg": 0.94, "Cl": -0.73}, "charges_of_unlike_sites_e": {"Cl1": -0.74, "Cl2": -0.64, "Cl3": -0.66, "Cl4": -0.71, "Cl5": -0.88}, "mean_basin_volumes_Å3": {"Na": 10.1, "Li": 3.5, "Hg": 19.4, "Cl": 31.7}}, "structure": {"cell": {"a": 3.904, "b": 16.168, "c": 12.789}, "sites": [["Na", "4a", 0, 0.0865, 0], ["Na", "4a", 0, 0.1274, 0.3451], ["Li", "4a", 0, 0.4439, 0.2291], ["Hg", "4a", 0, 0.2191, 0.6276], ["Cl", "4a", 0, 0.0575, 0.6268], ["Cl", "4a", 0, 0.2704, 0.9811], ["Cl", "4a", 0, 0.2969, 0.2744], ["Cl", "4a", 0, 0.3762, 0.6579], ["Cl", "4a", 0, 0.5036, 0.3915]], "relaxed_in": "r²SCAN+rVV10", "starting_structure": "a calculated one from the Alexandria database"}, "ground_state": {"method": "r²SCAN+rVV10", "program": "our DFT code", "energy_above_hull_meV_per_atom": 44, "magnetic_order": "none"}, "notes_on_the_results": {"notes": ["The remaining notes are on the crystal's structure and ground state.", "The crystal's relaxation moved far from the starting structure."]}, "run_times": {"this_property": ["Our DFT code, r²SCAN+rVV10 single point with Bader charges (18 atoms, 120 k-points): 20 s on 16 vCPUs (Intel Xeon)."]}}